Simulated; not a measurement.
{"formula": "PrBO3", "space_group": "Pnma", "property": "point defect", "of": {"defect": "C on O's site", "site": ["O", "4c", 0.0992, 0.25, 0.5717]}, "method": {"name": "r²SCAN supercell at one k-point, searched from several starting structures in PBEsol, corrected for its size, and set against HSE06's band edges", "program": "VASP 6.6.1, with our DFT code for the band edges and the permittivity, and pydefect 0.10.1 for the correction", "known_error": "Twenty-four acceptors' levels were 0.26 eV from measured ones on average, and mostly too deep; formation energies were 0.5 eV off for Schottky and Frenkel pairs, nearly all in halides, and a like calculation of neutral oxygen vacancies was 0.8 eV off."}, "notes": ["The remaining notes are on the crystal's structure and ground state.", "Pr is calculated as trivalent, with its 4f electrons held in the core, so their moment and levels are left out. Its PAW file is pslibrary's, regenerated with an added f projector that was set by agreement with VASP.", "Pr's filled 4f level can really lie above the anions' bands, and narrow the gap greatly.", "The gap in r²SCAN is usually too narrow, unless a real 4f level lies inside it."], "caution": "Some of these results are doubtful; see the notes after them.", "structure": {"cell": {"a": 5.799, "b": 5.074, "c": 8.178}, "sites": [["Pr", "4c", 0.2428, 0.25, 0.0846], ["B", "4c", 0.0837, 0.25, 0.7384], ["O", "4c", 0.0992, 0.25, 0.5717], ["O", "8d", 0.0878, 0.0167, 0.8234]], "relaxed_in": "r²SCAN", "starting_structure": "a calculated one from the Materials Project"}, "values": {"stable_charges": null, "transition_levels": null, "formation_energy_with_fermi_level_at_valence_band_top_eV": null, "formation_energy_with_fermi_level_in_mid_gap_eV": null}, "ground_state": {"method": "r²SCAN", "program": "our DFT code", "energy_above_hull_meV_per_atom": 0, "magnetic_order_without_4f_moments": "none"}, "notes_on_the_results": {"notes": ["Charges from +4 to −2 were calculated, in a supercell of 80 atoms whose images lie 10.1 Å apart. There, at one mean-value k-point, away from Γ, VASP relaxed 23 defect structures with PBEsol, and then, with r²SCAN, the best at each charge that the defect held. A relaxation stops, often at its first step in the second functional, once it is predicted to gain under 4 meV more in the first or 8 meV in the second, and that gain is counted. One that runs out of steps may have up to 50 meV left. The size correction (after Kumagai and Oba) uses a static permittivity of 11.2 to 14.6 by axis. Of two sites it is on the one that is lowest at a charge of −2, by 0.00 eV in PBEsol. Its other charges were started only there, and on another site its levels may differ.", "The band edges are HSE06's, by our DFT code, 6.3 eV apart. Aligned by the mean electrostatic potential, HSE06's valence-band top lies 0.80 eV below r²SCAN's, and its conduction-band bottom 0.31 eV above r²SCAN's, whose gap is 5.24 eV with the supercell's settings. The 4f electrons of Pr are held in the core, so any band edge, level or trapping that they would bring is left out. Unless it is said below, a deep level stays put while those edges move, so its depth changes by that edge's shift.", "The defect's levels aren't settled, since at a charge of +4 a run didn't finish or didn't settle.", "The study goes on without counting those runs of the defect, so none of the numbers below is settled. As the Fermi level rises through the gap, the defect's charge goes from +4 to +3, then +1, then −1, then −2. (+4/+3) lies 1.19 eV above the valence-band top and 5.15 eV below the conduction-band bottom. (+3/+1) lies 2.17 eV above the valence-band top and 4.17 eV below the conduction-band bottom. It takes more than one electron at once (negative U), and there the charge +2 lies 0.14 eV higher. (+1/−1) lies 2.86 eV above the valence-band top and 3.49 eV below the conduction-band bottom. It takes more than one electron at once (negative U), and there the charge 0 lies 0.25 eV higher. (−1/−2) lies 4.28 eV above the valence-band top and 2.07 eV below the conduction-band bottom.", "At a charge of −2, it has 1 B at 1.48 Å, where O had 1 B at 1.37 Å. At a charge of −1, with one unpaired electron and 59% of the atoms' spin on one C, it has 1 B at 1.49 Å, where O had 1 B at 1.37 Å. At a charge of +1, with one unpaired electron and 65% of the atoms' spin on one C, it has 1 O at 1.49 Å and 1 B at 1.60 Å, where O had 1 B at 1.37 Å, and lies 0.7 Å off the site, and 2 O atoms have moved 0.7 to 0.9 Å towards the defect's site. At a charge of +3, with one unpaired electron and 57% of the atoms' spin on one C, it has 2 O at 1.40 Å, where O had 1 B at 1.37 Å (of which 1 B is now 1.73 Å away), and lies 1.4 Å off the site, and one O atom has moved 1.4 Å towards the defect's site. At a charge of +4, it has 2 O at 1.30 Å, where O had 1 B at 1.37 Å (of which 1 B is now 1.70 Å away), and lies 1.5 Å off the site, and one O atom has moved 1.7 Å towards the defect's site.", "Formation energy, not settled: 4.17 eV with the Fermi level in mid-gap (−3.90 eV at the valence-band top and −1.06 eV at the conduction-band bottom), under the conditions of growth that favour the defect most, with chemical potentials, counted from the elements at 0 K, of 0.00 eV for C and −4.77 eV for O, in equilibrium with elemental C, solid Pr₂O₃ from the Materials Project and solid PrB₆ from the Materials Project. Where the energy is below zero, the defect would form until it had moved the Fermi level. The competing phases have Pr only as trivalent, so a real phase with another valence could raise the defect's least cost.", "At a charge of +1 the defect can capture an electron from the conduction-band bottom, which frees 3.24 eV. Its luminescence isn't settled, since its levels aren't, so these numbers are only for information. The atoms then move, by 2.6 amu^½ Å in mass-weighted distance, and give 1.04 eV to phonons, so the emission peaks at 2.20 eV. Of that relaxation, 0.41 eV is the correction for the cell's size, mostly for the ions' polarisation beyond it. The motion and its forces are only those within the cell. By the forces that set off that motion, the phonons' mean energy is 91 meV, and so the Huang–Rhys factor is 12. That makes the band 0.73 eV wide at half its height in the cold, and 0.75 eV at 300 K. The two states' parabolas cross 1.2 eV up, which is the classical barrier to capture without light. Any error in HSE06's gap passes into these energies. This capture is at the level (+1/0), 3.10 eV above the valence-band top and 3.24 eV below the conduction-band bottom. That isn't among the levels above, since the state at a charge of 0 misses being stable by 0.25 eV where it comes nearest. In that state, it has 1 B at 1.52 Å and 1 O at 1.65 Å, where O had 1 B at 1.37 Å, and lies 0.6 Å off the site, and 2 O atoms have moved 0.7 to 0.8 Å towards the defect's site.", "At a charge of +4 at least one starting structure didn't settle, or rearranged the whole cell, and is left out. A real Pr ion may take a hole itself, and turn tetravalent, so a state or level that has holes on other atoms may not be real.", "No charge more positive than +4 was calculated, though it may reach one, so a level may be missing, and the formation energy too high. Only the nearest neighbours are listed, so longer bonds may be left out.", "The remaining notes are on the crystal's structure and ground state.", "Only estimates put some other structures of this formula higher, so one may still be lower. They rest on stored DFT results in VASP's r²SCAN, shifted by a fit to the scale of our DFT code's r²SCAN. Only the shift depends on structures that a learned potential relaxed."]}, "run_times": {"this_property": ["Our DFT code, r²SCAN single point (20 atoms, 36 k-points): 9 s on 4 vCPUs (AMD EPYC).", "Our DFT code, HSE06 single point with band energies (20 atoms, 24 k-points, bands at 1 k-point): 40 s on 16 vCPUs (AMD EPYC).", "Our DFT code, r²SCAN single point with band energies (20 atoms, 90 k-points, bands at 4 k-points): 12 s on 4 vCPUs (AMD EPYC).", "Our DFT code, r²SCAN DFPT Γ-point phonons, permittivity and Born charges with their ground state (20 atoms, 36 k-points, 144-point k-mesh for the field's response in a reduced basis): 3.3 min on 16 vCPUs (AMD EPYC).", "pydefect, finite-size charge corrections, 26 runs: 2 to 3 s each on 4 vCPUs, summing to 60 s.", "Its runs, timed or not, include those on the perfect crystal, and any on an element, but not those behind its hull of competing phases."]}}